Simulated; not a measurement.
{"formula": "Ca3Ir2B", "space_group": "C2/c", "property": "relaxed structure and formation energy", "method": {"name": "r²SCAN", "program": "our DFT code", "known_error": "On alloys and other crystals with few anions or none in our tests, it missed measured formation enthalpies by 0.05 eV per atom and volumes by 1.5% on average. Its competing phases and elements may have used any of our builds. Put on one zero, their energies agreed within 0.13 meV per atom in nine of ten, but about one magnetic run in fifty ended in another state."}, "notes": ["A learned potential took the relaxation's first steps, and DFT finished it. No distortion of lower symmetry was looked for, except any that an order of spins or orbitals brings, so the crystal may be unstable against one.", "The values with spin–orbit coupling rest on a further run, with no atom moved. All the others leave it out. In our tests on six compounds, our DFT code and VASP differed by 0.01 eV per atom on average in the coupling's effect on the formation energy.", "The hull is built from a list of measured and predicted phases of these elements, in the same method. Most of those were relaxed by a learned potential and then loosely by DFT, which in a few left the potential's cell as it was.", "In our tests the cohesive energies of 22 transition metals missed by 0.4 eV per atom on average, and a compound carries its elements' errors in proportion.", "The states at the Fermi level are averaged over about 0.1 eV.", "A label such as Ca1 counts that element's sites, in the structure's order.", "The formation energy is relative to fcc Ca, fcc Ir and α-rhombohedral B.", "Our list of phases has no other structure of this formula, so none was compared."], "structure": {"cell": {"a": 9.303, "b": 8.406, "c": 6.909, "beta": 103.42}, "sites": [["Ca", "4e", 0, 0.1196, 0.25], ["Ca", "8f", 0.1776, 0.4337, 0.9841], ["Ir", "8f", 0.1728, 0.2258, 0.6359], ["B", "4e", 0, 0.7889, 0.25]], "relaxed_in": "r²SCAN", "before_relaxation": {"source": "a guess, made by putting other elements into another crystal's structure, and relaxing or resizing it with learned potentials", "space_group": "C2/c", "cell": {"a": 9.279, "b": 8.444, "c": 6.896, "beta": 103.21}, "sites": [["Ca", "4e", 0, 0.1132, 0.25], ["Ca", "8f", 0.1752, 0.4309, 0.9872], ["Ir", "8f", 0.1705, 0.2306, 0.6291], ["B", "4e", 0, 0.7879, 0.25]]}}, "values": {"formation_energy_eV_per_atom": -0.512, "energy_above_hull_meV_per_atom": 15, "cohesive_energy_eV_per_atom": 4.96, "band_gap_eV": 0.0, "states_at_fermi_level_per_eV_per_atom": 0.41, "unenhanced_sommerfeld_coefficient_mJ_per_K2_per_mol_of_atoms": 0.97, "density_g_per_cm3": 6.51, "volume_Å3_per_atom": 21.9, "magnetic_order": "none", "formation_energy_with_spin_orbit_eV_per_atom": -0.494, "band_gap_with_spin_orbit_eV": 0.0, "states_at_fermi_level_with_spin_orbit_per_eV_per_atom": 0.39, "dimensions_of_bonding": 3, "is_polar": false, "nearest_neighbours_Å": {"Ir–B": 1.95, "Ca–B": 2.76}, "neighbours": {"Ca1": "1 B at 2.78 Å, 6 Ir (2 at 2.92, 2 at 3.23 and 2 at 3.50 Å) and 2 Ca at 3.50 Å", "Ca2": "2 B at 2.76 and 3.36 Å, 4 Ir at 2.97 to 3.05 Å and 5 Ca at 3.36 to 3.63 Å [1 more Ir at 3.62 Å]", "Ir": "1 B at 1.95 Å, 1 Ir at 2.65 Å and 6 Ca at 2.92 to 3.23 Å", "B": "2 Ir at 1.95 Å (173° apart) and 5 Ca (2 at 2.76, 1 at 2.78 and 2 at 3.36 Å)"}, "lowest_mixture_of_other_formulas": [{"formula": "Ca5Ir2", "space_group": "C2/c", "share_of_atoms": 0.583, "formation_energy_eV_per_atom": -0.347, "structure_is_from": "Alexandria"}, {"formula": "CaIr2B2", "space_group": "Fddd", "share_of_atoms": 0.417, "formation_energy_eV_per_atom": -0.779, "structure_is_from": "the Materials Project"}], "energy_above_that_mixture_meV_per_atom": 15}, "notes_on_the_results": {"notes": ["The relaxed crystal is itself among the listed phases, one built by analogy with a form of Ca₃Ir₂C.", "No lower state came from starting with parallel spins."]}, "run_times": {"relaxation_and_ground_state": ["The learned potential PET-MAD, first guess at the structure, which DFT may not use (12 atoms): 11 s on 4 vCPUs (AMD EPYC).", "Our DFT code, r²SCAN single point, 2 runs (12 atoms): 16 s (45 k-points, spin-polarised) and 18 s (147 k-points, light settings) on 4 vCPUs (AMD EPYC).", "Our DFT code, r²SCAN single point, 3 runs (12 atoms): from 11 s (147 k-points, spin-polarised, light settings) to 14 s (336 k-points) on 16 vCPUs (AMD EPYC), summing to 36 s.", "Our DFT code, r²SCAN relaxation (12 atoms, 144 k-points, 7 steps): 15 s on 16 vCPUs (AMD EPYC).", "Our DFT code, r²SCAN single point with band energies (12 atoms, 192 k-points, bands at 222 k-points): 17 s on 16 vCPUs (AMD EPYC).", "Our DFT code, r²SCAN single point with density of states (12 atoms, 75 k-points, 600-point k-mesh for the density of states): 11 s on 16 vCPUs (AMD EPYC).", "Our DFT code, r²SCAN+SOC single point with density of states (12 atoms, 75 k-points, 600-point k-mesh for the density of states): 54 s on 16 vCPUs (AMD EPYC).", "Together these used 38 vCPU-minutes."]}}